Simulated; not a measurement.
{"title": "HCl splitting its H–Cl bond over Ga and NH, with H₂O as the proton's relay, on GaN(10-10), with one NH₂ on each top Ga and one H on each top N", "sort": "an etchant's dissociation", "process": "chemical etching, by neutral molecules or atoms in a vacuum, with no ions, light or solvent", "equation": "*Ga + *NH + HCl(g) + H₂O(g) → *Ga–Cl + *NH–H + H₂O(g)", "notation": "A star marks an atom that is bound to the rest of the solid, a dot a dangling bond, and (g) one molecule or atom in the gas.", "surface": "GaN(10-10), with one NH₂ on each top Ga and one H on each top N.", "molecules": ["HCl, hydrogen chloride", "H₂O, water"], "series": [{"series": "A molecule parts over two of the surface's atoms (the proton's relay: H₂O; the surface: GaN(10-10), with one NH₂ on each top Ga and one H on each top N; the atoms to which its halves are drawn: Ga and NH)", "what_changes": "the etchant", "here": "HCl"}, {"series": "A molecule parts over two of the surface's atoms (the etchant: HCl; the surface: GaN(10-10), with one NH₂ on each top Ga and one H on each top N; the atoms to which its halves are drawn: Ga and NH)", "what_changes": "the proton's relay", "here": "H₂O"}, {"series": "A molecule parts over two of the surface's atoms (the etchant: HCl; the proton's relay: H₂O; the atoms to which its halves are drawn: a cation and NH)", "what_changes": "the surface and its site", "here": "GaN(10-10), with one NH₂ on each top Ga and one H on each top N; Ga and NH"}], "method": {"slab": "The slab was cut from the bulk crystal, with 4 bilayers and the same ending on its back. That and the lowest 2 bilayers are held. The best arrangements from annealing with the learned potential PET-MAD-S were at most 0.01 eV lower in DFT. For this record DFT relaxed all but the 72 held atoms of the slab's 144 (Ga₄₈N₆₀H₃₆), in a periodic cell of 10.85 by 10.35 Å at 118° (0.99 nm²) that is 27.5 Å high. The cell's sides and the held atoms' places were set beforehand, with our DFT code, another plane-wave PAW code.", "dft": "Plane-wave PAW DFT in VASP 6.6.1, with a cutoff of 500 eV, the Γ point alone, Gaussian smearing of 0.01 eV and a dipole correction. Each gas is one molecule in a box, at the same cutoff. The PAW datasets are VASP's Cl_h, Ga_d, H_GW, N_GW_new and O_GW_new, whose projectors are applied in real space on slabs. Structures were converged on r²SCAN+rVV10's own forces, to 0.03 eV/Å unless a doubt says otherwise, by our optimiser, in which a learned potential only chooses the next point. Each energy is then a single point from a fresh start, with its total moment held at a whole number. Where a closed shell on a slab had orbitals that polarise easily, or a narrow gap, a start with opposed moments was tried too, and a triplet if that won, if the gap was narrow or, in r²SCAN+rVV10, if one atom had filled and empty levels close together. A molecule with a small gap was tried at other total moments. Other methods began from r²SCAN+rVV10's moments, and on a slab kept an open shell's total. The lowest state is given, and that search can miss a lower one. The values in HSE06-D3(BJ), rev-vdW-DF2 and RPBE are such single points on r²SCAN+rVV10's structures, and not those methods' own minima or saddles. RPBE has no dispersion term, so can put a state that dispersion binds, as it does a large adsorbed molecule, far too high. The values on a finer k-mesh are single points on the same structures. Short launches in RPBE start each run, seed its spins, and print the charges of r²SCAN+rVV10's orbitals, which they then hold still. Their energies and forces, of which VASP can warn, aren't used. HSE06's exact exchange is on VASP's coarser grid (PRECFOCK = Fast), which by an estimate puts about 1% of such cases off by 0.02 to 0.05 eV, or over 10% of a small value.", "search": "Paths were searched with the potential PET-MAD (PET-MAD-S 1.6, learned from r²SCAN without spin), with D3(BJ) added. From 6 choices of reacting atoms it relaxed 240 poses with the bonds half made, tried to climb from 48 of them to saddles, and drove the bonds from 78 other starts, and found 0 paths. The choices were of these sorts: over two bonded atoms; over two atoms that aren't bonded. A path, or another reaction altogether, may exist. Beside those counts, a second search from 40 new starts, with another learned potential, offered DFT no further path. The lowest product was also sought by a second search, from new starts.", "zero_point_terms": "They are harmonic, from the vibrations of 15 atoms at and around the reacting bonds, with all the others held. DFT's are from central differences of 0.03 Å, which soften the turning of an X–H, so that a free H₂'s or HF's reads up to about 200i cm⁻¹. "}, "known_errors": ["This sort of step hasn't been checked against measurements. Where 17 saddles from the same search were set against experiments, mostly for small molecules on silicon and metals, r²SCAN+rVV10's energy from the gas was off by 0.38 eV on average (70% of their mean size), and too low in 16. These checks, and any counts of repeated searches, are from calculations in our DFT code, another code. The quickest 26 of 28 steps that were searched afresh in both codes had the same sort of outcome, though in one a search found only a part of the path. Their r²SCAN+rVV10 barriers and other energies differed by a mean 0.018 eV (under 2%), and by at most 0.05 eV but for two reaction energies (0.13 and 0.28 eV), whose searches probably found different products. The other 2 weren't compared.", "In a random 44 steps with a whole barrier, a harder search from another seed moved that by a mean 0.04 eV (3%), and lowered no highest saddle by over 0.05 eV, but in two it found only a barrier 0.3 or 0.5 eV (5 or 48%) higher. Of eight with a partial or stray path, it lowered one by 1.05 eV (75% of those barriers' mean). Of 11 with no barrier, it gave a saddle in one. ", "Energies are electronic ones, extrapolated to no smearing, with no zero-point, thermal or entropy terms and no spin–orbit coupling. They hold for this slab and coverage, and the slab's size wasn't varied for this case."], "reacting_bonds": {"mechanism_searched": "The molecule's Cl goes to Ga. Its H goes to NH. The proton goes by way of H₂O, which takes it and gives up one of its own.", "where_the_product's_search_began": "over two bonded atoms", "bonds_to_form": ["Ga85–Cl145", "O147–H146", "N91–H148"], "bonds_to_break": ["Cl145–H146", "O147–H148"]}, "outcome": "No path for this step was found, so the barrier is unknown. The search ended thus: “The search with the potential found no path.” The product is the lowest that a separate search with the potential found, relaxed by DFT.", "values": [{"quantity": "barrier", "definition": "No path was found.", "eV": null}, {"quantity": "reaction energy", "definition": "The energy of the products apart less that of the reactants apart. It's negative where the step releases energy.", "eV": {"r²SCAN+rVV10": 0.87, "HSE06-D3(BJ)": 0.86, "rev-vdW-DF2": 0.92, "RPBE": 1.58, "r²SCAN+rVV10 on a finer k-mesh": 0.86}, "agreement": "The slab's 3 methods with dispersion agree on the sign, and span 0.06 eV, or 7% of r²SCAN+rVV10's value. RPBE, without dispersion, has the same sign as r²SCAN+rVV10.", "zero_point_term_to_add_eV": {"r²SCAN+rVV10": 0.17}}], "states": {"about": "All of these are r²SCAN+rVV10's, unless a key names another method. An atom's number is its place in the cell, and a bonded neighbour is any atom within about 1.3 times the sum of the covalent radii, which at a saddle can be a mere contact. Stiff vibrations are the harmonic ones above 1300 cm⁻¹, of the atoms around the reacting bonds alone. A slab's gap and edges are those of the whole thin slab at its k-points, surface states and underside included, so they aren't the material's own. Where a molecule has no bound empty level, its LUMO is a state of its box. The dipole is the whole cell's, and is positive where its positive end is on top. Bader's charges are from VASP's smooth valence density, in basins that critic2 found, and in tests lay up to 0.23 e from those of our DFT code (about 6% of Si's, and 10% of H's). ", "in_order": [{"state": "the surface before the step", "is": "a minimum", "stiff_vibrations_per_cm": [1574, 3341, 3392, 3513], "bonded_neighbours_Å": {"Ga85": "N97 1.89, N79 1.95, N81 1.96, N91 1.96", "N91": "H115 1.03, Ga76 1.94, Ga74 1.95, Ga85 1.96"}, "bader_charges_e": {"Ga85": 1.64, "N91": -1.53}, "gap_eV": {"r²SCAN+rVV10": 2.56, "HSE06-D3(BJ)": 3.57}, "band_edges_from_the_vacuum_eV": {"r²SCAN+rVV10": {"highest_filled": -5.09, "lowest_empty": -2.53}, "HSE06-D3(BJ)": {"highest_filled": -5.74, "lowest_empty": -2.17}}, "dipole_e_Å": 0.31}, {"state": "the first arriving gas", "is": "a molecule of HCl", "lengths_Å": {"Cl145–H146": 1.28}, "stiff_vibrations_per_cm": [2979], "bonded_neighbours_Å": {"Cl145": "H146 1.28", "H146": "Cl145 1.28"}, "bader_charges_e": {"Cl145": -0.3, "H146": 0.3}, "homo_lumo_gap_eV": {"r²SCAN+rVV10": 7.79, "HSE06-D3(BJ)": 8.3}}, {"state": "the second arriving gas", "is": "a molecule of H₂O", "lengths_Å": {"O147–H148": 0.96}, "stiff_vibrations_per_cm": [1629, 3778, 3882], "bonded_neighbours_Å": {"O147": "H148 0.96, H149 0.96", "H148": "O147 0.96"}, "bader_charges_e": {"O147": -1.25, "H148": 0.62}, "homo_lumo_gap_eV": {"r²SCAN+rVV10": 7.19, "HSE06-D3(BJ)": 7.95}}, {"state": "the surface after the step", "is": "a minimum", "lengths_Å": {"Ga85–Cl145": 2.45, "N91–H148": 1.02}, "stiff_vibrations_per_cm": [1566, 1603, 3275, 3338, 3412, 3529], "bonded_neighbours_Å": {"Ga85": "N97 1.90, N79 1.98, N81 2.03, Cl145 2.45", "N91": "H148 1.02, H115 1.02, Ga76 1.92, Ga74 1.93", "Cl145": "Ga85 2.45", "H148": "N91 1.02"}, "bader_charges_e": {"Ga85": 1.58, "N91": -1.46, "Cl145": -0.69, "H148": 0.39}, "gap_eV": {"r²SCAN+rVV10": 2.57, "HSE06-D3(BJ)": 3.58}, "band_edges_from_the_vacuum_eV": {"r²SCAN+rVV10": {"highest_filled": -5.64, "lowest_empty": -3.07}, "HSE06-D3(BJ)": {"highest_filled": -6.32, "lowest_empty": -2.74}}, "dipole_e_Å": 0.0, "other_bonds_since_the_reactants": "Ga85–N91 parted"}, {"state": "the leaving gas", "is": "a molecule of H₂O", "lengths_Å": {"O147–H146": 0.96}, "stiff_vibrations_per_cm": [1635, 3784, 3888], "bonded_neighbours_Å": {"H146": "O147 0.96", "O147": "H149 0.96, H146 0.96"}, "bader_charges_e": {"H146": 0.62, "O147": -1.24}, "homo_lumo_gap_eV": {"r²SCAN+rVV10": 7.19, "HSE06-D3(BJ)": 7.96}}]}, "structures": {"about": "Positions in Å of the reacting groups and the atoms that hold them, with the vacuum along +z. The minima and saddles are r²SCAN+rVV10's. The slab is periodic in its plane, so two bonded atoms may be printed a cell apart.", "the surface before the step": "Ga74 -4.95 9.11 16.61; Ga76 -2.15 10.63 16.61; N79 -3.41 6.26 16.64; N81 -0.62 7.78 16.64; Ga85 -2.30 7.54 17.61; N91 -3.22 9.27 17.50; N97 -1.99 6.87 19.34; H115 -3.40 9.64 18.44", "the surface after the step": "Ga74 -5.06 9.11 16.55; Ga76 -2.09 10.78 16.52; N79 -3.34 6.25 16.76; N81 -0.68 7.74 16.77; Ga85 -2.07 7.02 18.07; N91 -3.28 9.45 17.22; N97 -1.16 6.14 19.48; H115 -3.27 9.40 18.25; Cl145 -3.38 8.14 19.81; H148 -2.80 8.62 16.90"}, "run_times": ["search for the step's paths with the learned potential PET-MAD and D3(BJ), 2 runs (149 atoms): 6,103 to 11,329 s each on 16 vCPUs (Intel Xeon).", "starts for a second search with the learned potential PET-MAD and D3(BJ), 2 runs (149 atoms): 440 to 494 s each on 8 vCPUs (AMD EPYC).", "searches for saddles and their ends with a learned potential, and not DFT, 2 runs (149 atoms): 99 to 114 s each on one shared H100.", "search for the lowest product with the learned potential PET-MAD and D3(BJ), 2 runs (146 to 149 atoms): 707 to 793 s each on 16 vCPUs (AMD EPYC).", "r²SCAN+rVV10 relaxation in VASP, with the learned potential PET-MAD choosing the steps (144 atoms): 1,279 s on 16 vCPUs (AMD EPYC).", "r²SCAN+rVV10 single point in VASP, after a rough start in RPBE, 10 runs (144 to 146 atoms): 356 to 798 s each on 32 vCPUs (AMD EPYC, Intel Xeon).", "r²SCAN+rVV10 relaxation of a molecule in VASP, with the learned potential PET-MAD choosing the steps, 3 runs (2 to 3 atoms): 57 to 88 s each on 8 vCPUs (AMD EPYC).", "r²SCAN+rVV10 single point of a molecule in VASP, after a rough start in RPBE, 6 runs (2 to 3 atoms): 37 to 119 s each on 8 vCPUs (AMD EPYC, Intel Xeon).", "first guesses at the step's saddles with the learned potential PET-MAD and D3(BJ) (146 atoms): 637 s on 16 vCPUs (AMD EPYC).", "relaxations with a learned potential, and not DFT (146 atoms): 30 s on one shared H100.", "checks of the proposed structures with the learned potential PET-MAD and D3(BJ) (146 atoms): 20 s on 8 vCPUs (Intel Xeon).", "r²SCAN+rVV10 relaxation in VASP, with the learned potential PET-MAD choosing the steps, 7 runs (146 atoms): 581 to 805 s each on 32 vCPUs (AMD EPYC, Intel Xeon).", "rev-vdW-DF2 single point of a molecule in VASP, after a rough start in RPBE, 3 runs (2 to 3 atoms): 33 to 48 s each on 8 vCPUs (AMD EPYC, Intel Xeon).", "RPBE single point of a molecule in VASP, after a rough start in RPBE, 3 runs (2 to 3 atoms): 19 to 26 s each on 8 vCPUs (AMD EPYC, Intel Xeon).", "HSE06-D3(BJ) single point of a molecule in VASP, after a rough start in RPBE, 3 runs (2 to 3 atoms): 25 to 37 s each on 8 vCPUs (AMD EPYC, Intel Xeon).", "rev-vdW-DF2 single point in VASP, after a rough start in RPBE, 2 runs (144 to 146 atoms): 362 to 498 s each on 16 vCPUs (AMD EPYC).", "RPBE single point in VASP, after a rough start in RPBE, 2 runs (144 to 146 atoms): 318 to 350 s each on 16 vCPUs (AMD EPYC).", "HSE06-D3(BJ) single point in VASP, after a rough start in RPBE, 2 runs (144 to 146 atoms): 787 to 1,223 s each on 32 vCPUs (AMD EPYC, Intel Xeon).", "r²SCAN+rVV10 force constants by finite differences in VASP, 2 runs (144 to 146 atoms): 7,630 to 8,756 s each on 32 vCPUs (AMD EPYC, Intel Xeon).", "r²SCAN+rVV10 force constants by finite differences in VASP, 3 runs (2 to 3 atoms): 359 to 425 s each on 8 vCPUs (AMD EPYC, Intel Xeon)."]}